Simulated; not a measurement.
{"series": "Guests put into the same voids of amorphous Ru₈₀P₂₀, in which only the guest changes", "guest": "Zr", "host": "amorphous Ru₈₀P₂₀", "what": "One extra Zr atom, put in turn into each cell's roomiest void and the roomiest that lies 4.5 Å or more from that, and the lowest way that was found out of the place in which it comes to rest. That can be the site of a host atom, which it has pushed away. These are single hops, often uphill or with neighbours moving too, and not a path across the film.", "method": "Plane-wave PAW DFT in our DFT code, in neutral cells at the host's own lattice, with a Gaussian smearing of 0.1 eV and no vibrational terms. r²SCAN relaxed the atoms to about 0.025 eV/Å, and ran climbing-image elastic bands to 0.06, at the one k-point (¼, ¼, ¼) and without the program's default test that a top has only one unstable direction. Its energies are single points with a search for lower electronic states, on a shifted 2×2×2 mesh, with a smooth cutoff centred on 510 eV, and are extrapolated to no smearing. PBEsol and RPBE have the same structures, scaled to the host's volume in that functional, with no relaxation or search of their own, so a very low barrier can come out negative. They start from r²SCAN's state, or for a foreign guest from V to Ni afresh, with a moment on it.", "search": "The learned potential PET-MAD-S 1.6 let the guest fall, up to six times, to any lower state that it found within 2 Å or behind a barrier under 0.3 eV. It then pulled it in up to 16 directions until it rested in a well 2 Å or more away, and relaxed up to six of those paths. r²SCAN ran up to four of the lowest. From r²SCAN's start, another learned potential then made bands to up to 32 points around the guest, and r²SCAN ran up to three of the lowest. Where r²SCAN met a lower start, both searches proposed again from there, for up to six rounds in all. r²SCAN's lowest band from the last start that moves the guest 1.8 Å or more is given, with any that ends in a well preferred. In 2 of the voids a like guest's result pointed to a much lower path or site, so its path, or its whole structure with this guest in its place, was tried too, with more rounds from any lower start. ", "definitions": "The solution energy is the cell's with the guest, less the host's and that of an atom of the guest's element. Where the host relaxed to a lower state once the guest was taken out, that state is the reference (host_settled_by_eV). The barrier is the path's top over its start, and the top over the element is the sum of those two. Any settling of the glass along the path counts in its top and end. An element's reference is its crystal, relaxed in each functional: hexagonal close-packed Zr. A rate is (kT/h) exp(−barrier/kT), with that prefactor assumed, for a guest that is already at the start. It ignores the hop back, and so is no rate of diffusion. Neighbours lie within 0.45 Å of the sum of the two covalent radii. Charges and volumes are Bader's, and are null where the program warned of unstable basins at or beside the guest, and for Be, whose charges proved erratic. Moments are Hirshfeld's, and in a host that is otherwise no magnet a small one on the cell alone may be an artefact. atoms_near lists those within 3.6 Å of the guest, by their x, y and z from it in Å. band is at the one k-point, and gives each image's distance of the guest from its start in Å, and its energy in eV. Of the other bands, an unfinished one was usually stopped as too high, so its top is no saddle, and one to no well ends under 0.05 eV below its top. band's_warnings are the program's own codes. estimated_change_at_a_relaxed_volume_eV comes from the pressures and the bulk modulus, and isn't included in any value.", "lab_check": "This missed its check. In 16 scored cases in Pd–Cu–Si and Fe–Ni–B glasses, the main method's mean barrier was on average 58% from the measured activation energy of diffusion (as tabulated by Faupel et al., Rev. Mod. Phys., 2003), and too low in all, where our mark was 25%. So these single hops' barriers and rates shouldn't be taken for those of long-range diffusion. Changes between guests in one glass were off by a mean of 0.84 eV, or 95% of their measured size, and 29 of the 45 over 0.3 eV had the right sign. No solution energy was checked.", "known_errors": "Sites differ, so in nitrides and carbides a case's mean solution energy has a standard error of about 0.24 eV (34% of its typical size), and its mean barrier one of 0.23 eV (18%). In other hosts those are 0.16 eV (26%) and 0.18 eV (16%). A missed path leaves a barrier too high, and a missed site leaves a solution energy too high and usually its barrier too low. A settling of the glass that no run exposed counts as binding, and leaves a solution energy too low. The later rounds of the search lowered the first round's top by over 0.1 eV in 161 of 791 voids. In 5% of hops the motion across the top is chiefly the host's, so the barrier of the guest's own step may differ. In 15 cases, a search twice as hard from another seed moved 90 solution energies by a mean of 0.24 eV (31% of their mean size): 22 down and 14 up by over 0.1 eV, and at worst by 2.0. It moved 88 barriers by a mean of 0.29 eV (22% of their mean size): 22 down and 24 up by over 0.1 eV, and at worst by 2.5. It moved those 15 cases' mean barriers by a mean of 0.16 eV (12% of their mean size). Going from the one k-point to the mesh moved 1309 barriers of voids and vacancies by a mean of 0.05 eV (5% of their mean size), and a 3×3×3 mesh then moved 16 voids' barriers by a mean of 0.02 eV (1% of their mean size). VASP's r²SCAN, on the same structures, differed from 23 barriers by a mean of 0.005 eV (0.5% of their mean size). The test of a top's order left 13 voids' barriers unchanged, 12 of them in metallic glasses. Three more, in trial cells of nitrides, gave no comparison, as the repeat found a lower start. No larger cell was tried.", "the_host": {"cells": "3 periodic cells with no surface, chosen from four or five for a low energy and no strong Bragg peak, though so small a cell can be partly ordered or demixed. Learned potentials quenched them from the melt (NEP89, under 1 GPa, at about 2 and 40 K/ps). The learned PET-MAD-S 1.6 annealed each briefly and kept whichever of 500 or more local disturbances, swaps of unlike atoms among them, lowered it, and r²SCAN relaxed it to about zero stress. Such a glass can still settle further, and a deposited film can be more porous, less pure or crystalline.", "atoms_in_a_cell": {"P": 20, "Ru": 80}, "in_r²SCAN_without_spin": {"density_g_cm3": 10.66, "one_cell's_rough_bulk_modulus_GPa": 290, "states_at_the_Fermi_level_per_eV_and_atom": 0.82, "mean_Bader_charges_e": {"P": -0.18, "Ru": 0.04}}}, "over_the_voids": {"solution_energy_eV": {"count": 6, "mean": {"r²SCAN": -1.21, "PBEsol": -1.3, "RPBE": -1.17}, "r²SCAN's_range": [-1.79, -0.4], "r²SCAN's_standard_error": 0.24, "methods'_agreement_beyond_0.05_eV": {"on_each_member's_sign": {"agree": 6, "disagree": 0}, "on_each_pair's_order": {"agree": 14, "disagree": 0, "too_close_to_tell": 1}}}, "barrier_eV": {"count": 6, "mean": {"r²SCAN": 2.2, "PBEsol": 2.27, "RPBE": 2.06}, "r²SCAN's_range": [1.24, 3.29], "r²SCAN's_standard_error": 0.28, "methods'_agreement_beyond_0.05_eV": {"on_each_member's_sign": {"agree": 6, "disagree": 0}, "on_each_pair's_order": {"agree": 13, "disagree": 0, "too_close_to_tell": 2}}}, "top_over_the_element_eV": {"count": 6, "mean": {"r²SCAN": 0.99, "PBEsol": 0.96, "RPBE": 0.89}, "r²SCAN's_range": [0.33, 1.92], "r²SCAN's_standard_error": 0.29, "methods'_agreement_beyond_0.05_eV": {"on_each_member's_sign": {"agree": 6, "disagree": 0}, "on_each_pair's_order": {"agree": 12, "disagree": 2, "too_close_to_tell": 1}}}}, "voids": [{"cell": 1, "took_the_site_of_a_host_atom": "Ru", "doubts": ["Some of these results are doubtful; see the notes after them."], "solution_energy_eV": {"r²SCAN": -1.36, "PBEsol": -1.34, "RPBE": -1.26}, "barrier_eV": {"r²SCAN": 3.29, "PBEsol": 3.42, "RPBE": 3.14}, "top_over_the_element_eV": {"r²SCAN": 1.92, "PBEsol": 2.08, "RPBE": 1.88}, "end_over_start_eV": {"r²SCAN": 0.52, "PBEsol": 0.55, "RPBE": 0.51}, "log10_of_the_hop's_rate_per_s": {"100 °C": {"r²SCAN": -31.5, "PBEsol": -33.3, "RPBE": -29.6, "spread": 3.7}, "400 °C": {"r²SCAN": -11.5, "PBEsol": -12.5, "RPBE": -10.4, "spread": 2.1}}, "in_r²SCAN": {"start's_distance_from_the_void_Å": 2.3, "at_the_start": {"neighbours": {"P": {"count": 2, "shortest_Å": 2.58, "mean_Å": 2.67}, "Ru": {"count": 12, "shortest_Å": 2.6, "mean_Å": 2.9}}, "charge_e": 1.67, "volume_Å³": 11.9, "moment_μB": 0.0, "atoms_near": "P 0.14 2.50 -0.61; Ru 2.41 -0.57 0.77; Ru -2.44 0.94 0.66; P 0.88 -1.97 1.71; Ru -1.56 1.41 -1.80; Ru -1.39 -1.67 1.79; Ru -2.46 -1.22 -0.76; Ru 2.30 1.44 -1.06; Ru -0.49 -1.67 -2.35; Ru 1.98 -1.41 -1.66; Ru -0.53 2.33 1.77; Ru 0.63 0.02 2.92; Ru -0.14 -3.07 -0.23; Ru 0.53 0.50 -3.15"}, "host_atoms_displaced_over_1_Å_at_the_start": {"Ru": 2}, "rise_in_the_cell's_pressure_on_insertion_GPa": 4.47, "estimated_change_at_a_relaxed_volume_eV": {"solution_energy": -0.3, "barrier": -0.17}, "at_the_top": {"neighbours": {"P": {"count": 3, "shortest_Å": 2.71, "mean_Å": 2.75}, "Ru": {"count": 10, "shortest_Å": 2.43, "mean_Å": 2.88}}, "charge_e": 1.57, "volume_Å³": 11.7, "moment_μB": 0.0, "atoms_near": "Ru -1.09 -1.75 -1.28; Ru -1.27 -0.55 2.13; Ru 0.56 0.98 -2.32; Ru 2.30 1.26 -0.15; P 1.67 0.27 2.11; P -0.58 -2.54 0.80; Ru 0.02 1.90 2.08; P -1.62 1.64 -1.62; Ru 2.42 -1.45 0.69; Ru -2.22 1.72 0.74; Ru 0.00 2.98 -0.47; Ru 2.53 -0.70 -2.14; Ru 1.48 -2.99 -1.25"}, "moving_most_across_the_top": "Ru, 2.4 Å from the guest", "at_the_end": {"neighbours": {"P": {"count": 2, "shortest_Å": 2.61, "mean_Å": 2.7}, "Ru": {"count": 12, "shortest_Å": 2.63, "mean_Å": 2.95}}, "charge_e": 1.67, "volume_Å³": 12.1, "moment_μB": 0.0}, "jump_Å": 2.36, "neighbours_left_behind": 8, "other_atoms_that_moved_over_1_Å": ["Ru 2.8"], "band": [[0.0, 0.0], [0.1, 1.41], [0.4, 1.82], [1.7, 1.93], [2.1, 3.11], [2.2, 1.08], [2.4, 0.46]], "other_bands'_tops_eV": ["3.17", "3.42", "3.63", "4.14 (unfinished)"], "moved_with_spin": false, "rise_in_the_cell's_pressure_from_start_to_top_GPa": 1.16}, "notes_on_the_results": {"doubts": ["The motion across the top is chiefly that of other atoms, so the barrier of the hopping atom's own step may differ."]}}, {"cell": 1, "took_the_site_of_a_host_atom": "P", "doubts": ["Some of these results are doubtful; see the notes after them."], "solution_energy_eV": {"r²SCAN": -1.57, "PBEsol": -1.56, "RPBE": -1.45}, "barrier_eV": {"r²SCAN": 1.95, "PBEsol": 2.02, "RPBE": 1.79}, "top_over_the_element_eV": {"r²SCAN": 0.38, "PBEsol": 0.47, "RPBE": 0.34}, "end_over_start_eV": {"r²SCAN": 1.44, "PBEsol": 1.61, "RPBE": 1.37}, "log10_of_the_hop's_rate_per_s": {"100 °C": {"r²SCAN": -13.4, "PBEsol": -14.4, "RPBE": -11.3, "spread": 3.1}, "400 °C": {"r²SCAN": -1.4, "PBEsol": -2.0, "RPBE": -0.3, "spread": 1.7}}, "in_r²SCAN": {"start's_distance_from_the_void_Å": 1.3, "at_the_start": {"neighbours": {"P": {"count": 1, "shortest_Å": 2.7, "mean_Å": 2.7}, "Ru": {"count": 13, "shortest_Å": 2.7, "mean_Å": 2.97}}, "charge_e": 1.67, "volume_Å³": 12.3, "moment_μB": 0.0, "atoms_near": "Ru 2.14 0.27 -1.62; P -2.11 0.99 -1.38; Ru -2.57 0.37 0.78; Ru 0.61 -0.44 2.64; Ru 0.83 2.58 -0.46; Ru 0.64 -2.09 -1.70; Ru 1.12 -2.43 0.95; Ru -1.51 -2.02 1.46; Ru -0.66 2.00 2.02; Ru 2.86 -0.33 0.77; Ru -1.15 -0.58 -2.80; Ru 1.91 1.93 1.84; Ru -0.54 2.15 -2.55; P -0.73 -3.50 -0.20; Ru -2.13 2.89 -0.03"}, "host_atoms_displaced_over_1_Å_at_the_start": {"P": 2, "Ru": 2}, "rise_in_the_cell's_pressure_on_insertion_GPa": 4.32, "estimated_change_at_a_relaxed_volume_eV": {"solution_energy": -0.28, "barrier": -0.13}, "at_the_top": {"neighbours": {"P": {"count": 2, "shortest_Å": 2.79, "mean_Å": 2.79}, "Ru": {"count": 12, "shortest_Å": 2.57, "mean_Å": 2.88}}, "charge_e": 1.62, "volume_Å³": 11.7, "moment_μB": 0.0, "atoms_near": "Ru 1.17 -1.72 -1.51; Ru 1.57 0.42 2.01; Ru -1.43 -0.24 -2.20; Ru -1.09 0.74 2.32; Ru -0.56 2.33 -1.27; Ru -2.47 -1.19 0.38; P -1.13 -2.28 -1.14; P -0.62 2.54 0.99; Ru 2.78 0.45 -0.57; Ru -0.07 -1.76 2.46; Ru -2.70 1.50 0.03; Ru 0.88 0.95 -2.83; Ru 2.47 -1.82 0.72; Ru 1.69 2.84 0.70; P 1.95 2.52 -1.53"}, "moving_most_across_the_top": "P, 4.4 Å from the guest", "at_the_end": {"neighbours": {"P": {"count": 4, "shortest_Å": 2.84, "mean_Å": 2.98}, "Ru": {"count": 14, "shortest_Å": 2.66, "mean_Å": 3.08}}, "charge_e": 1.72, "volume_Å³": 12.3, "moment_μB": 0.0}, "jump_Å": 2.0, "neighbours_left_behind": 4, "other_atoms_that_moved_over_1_Å": ["P 2.5", "P 2.0", "Ru 2.0", "Ru 1.6", "Ru 1.5", "Ru 1.3", "Ru 1.3", "Ru 1.2", "Ru 1.2", "P 1.1", "Ru 1.0"], "band": [[0.0, 0.0], [0.4, 0.4], [0.7, 1.25], [1.2, 1.44], [1.6, 1.53], [1.7, 1.8], [1.6, 1.55], [1.9, 1.12], [1.8, 1.54], [1.9, 1.65], [2.0, 1.32]], "band's_warnings": ["neb_end_point"], "other_bands'_tops_eV": ["2.50 (unfinished)", "3.77 (unfinished)", "4.62 (unfinished)"], "moved_with_spin": false, "rise_in_the_cell's_pressure_from_start_to_top_GPa": 0.92}, "notes_on_the_results": {"doubts": ["The motion across the top is chiefly that of other atoms, so the barrier of the hopping atom's own step may differ."]}}, {"cell": 2, "solution_energy_eV": {"r²SCAN": -0.54, "PBEsol": -0.76, "RPBE": -0.63}, "barrier_eV": {"r²SCAN": 2.33, "PBEsol": 2.38, "RPBE": 2.2}, "top_over_the_element_eV": {"r²SCAN": 1.79, "PBEsol": 1.62, "RPBE": 1.57}, "end_over_start_eV": {"r²SCAN": 2.23, "PBEsol": 2.29, "RPBE": 2.12}, "log10_of_the_hop's_rate_per_s": {"100 °C": {"r²SCAN": -18.5, "PBEsol": -19.2, "RPBE": -16.8, "spread": 2.4}, "400 °C": {"r²SCAN": -4.3, "PBEsol": -4.7, "RPBE": -3.3, "spread": 1.4}}, "in_r²SCAN": {"start's_distance_from_the_void_Å": 1.1, "at_the_start": {"neighbours": {"P": {"count": 5, "shortest_Å": 2.7, "mean_Å": 2.92}, "Ru": {"count": 12, "shortest_Å": 2.68, "mean_Å": 2.99}}, "charge_e": 1.7, "volume_Å³": 11.8, "moment_μB": 0.0, "atoms_near": "Ru 2.04 -0.39 1.70; Ru 0.47 -2.55 0.68; Ru -1.27 0.83 -2.22; P 1.52 1.94 1.10; P -1.76 2.10 -0.29; Ru -1.61 -1.81 -1.33; Ru -1.86 -1.69 1.20; Ru 2.38 -1.32 -0.81; P 1.13 1.11 -2.44; Ru 0.41 2.78 -0.88; Ru -0.68 2.27 1.79; P -1.90 0.15 2.39; Ru 2.79 1.31 -0.61; P 0.51 -2.68 -1.66; Ru -3.20 -0.01 -0.29; Ru 1.14 -1.07 -3.19; Ru 0.07 -0.03 3.60"}, "host_atoms_displaced_over_1_Å_at_the_start": {"P": 2, "Ru": 4}, "rise_in_the_cell's_pressure_on_insertion_GPa": 3.59, "estimated_change_at_a_relaxed_volume_eV": {"solution_energy": -0.18, "barrier": -0.12}, "at_the_top": {"neighbours": {"P": {"count": 2, "shortest_Å": 2.61, "mean_Å": 2.68}, "Ru": {"count": 12, "shortest_Å": 2.67, "mean_Å": 2.97}}, "charge_e": 1.65, "volume_Å³": 12.2, "moment_μB": 0.0, "atoms_near": "P 0.93 -2.10 1.23; Ru 2.42 0.25 -1.10; Ru -1.84 -1.26 -1.46; Ru -0.96 2.51 -0.03; Ru -1.20 -1.29 2.10; P 1.64 2.22 -0.13; Ru -2.70 0.34 0.55; Ru 0.02 1.46 -2.39; Ru 2.44 -0.27 1.53; Ru 0.72 -0.94 -2.83; Ru -0.61 -3.10 -0.08; Ru 1.90 -2.49 -0.97; P -0.96 2.32 2.21; Ru -2.46 1.37 -1.82; Ru -0.09 0.75 3.50"}, "moving_most_across_the_top": "P, 6.0 Å from the guest", "at_the_end": {"neighbours": {"P": {"count": 2, "shortest_Å": 2.59, "mean_Å": 2.69}, "Ru": {"count": 11, "shortest_Å": 2.57, "mean_Å": 2.89}}, "charge_e": 1.61, "volume_Å³": 12.1, "moment_μB": 0.0}, "jump_Å": 2.93, "neighbours_left_behind": 11, "other_atoms_that_moved_over_1_Å": ["Ru 2.0", "Ru 1.1", "Ru 1.0"], "band": [[0.0, 0.0], [0.2, 0.46], [0.7, 0.22], [0.9, 0.71], [1.5, 1.93], [2.3, 2.29], [2.4, 2.17], [2.4, 2.01], [2.3, 1.84], [2.7, 2.39], [2.9, 2.31]], "other_bands'_tops_eV": ["3.06 (unfinished)"], "moved_with_spin": false, "rise_in_the_cell's_pressure_from_start_to_top_GPa": 0.99}}, {"cell": 2, "took_the_site_of_a_host_atom": "P", "solution_energy_eV": {"r²SCAN": -0.4, "PBEsol": -0.39, "RPBE": -0.4}, "barrier_eV": {"r²SCAN": 1.24, "PBEsol": 1.22, "RPBE": 1.13}, "top_over_the_element_eV": {"r²SCAN": 0.84, "PBEsol": 0.83, "RPBE": 0.72}, "end_over_start_eV": {"r²SCAN": -0.11, "PBEsol": -0.34, "RPBE": -0.15}, "log10_of_the_hop's_rate_per_s": {"100 °C": {"r²SCAN": -3.9, "PBEsol": -3.6, "RPBE": -2.3, "spread": 1.6}, "400 °C": {"r²SCAN": 3.9, "PBEsol": 4.0, "RPBE": 4.7, "spread": 0.8}}, "in_r²SCAN": {"start's_distance_from_the_void_Å": 2.3, "at_the_start": {"neighbours": {"P": {"count": 2, "shortest_Å": 2.97, "mean_Å": 2.97}, "Ru": {"count": 13, "shortest_Å": 2.71, "mean_Å": 2.97}}, "charge_e": 1.67, "volume_Å³": 12.4, "moment_μB": 0.0, "atoms_near": "Ru 0.09 2.70 0.27; Ru -1.93 -1.69 0.96; Ru -2.43 0.95 0.85; Ru -0.86 -1.92 -1.78; Ru 2.12 1.10 -1.47; Ru 2.62 -1.07 0.14; Ru 2.31 1.03 1.38; Ru -2.42 0.10 -1.64; Ru 0.63 -2.86 0.42; P 0.40 1.72 2.38; P 1.51 -1.95 -1.67; Ru -0.97 0.05 2.93; Ru -0.39 1.92 -2.52; Ru 0.99 -0.37 -3.20; P -0.55 -2.17 2.78; Ru 1.72 -1.64 2.68"}, "host_atoms_displaced_over_1_Å_at_the_start": {"P": 3, "Ru": 7}, "rise_in_the_cell's_pressure_on_insertion_GPa": 4.32, "estimated_change_at_a_relaxed_volume_eV": {"solution_energy": -0.27, "barrier": -0.09}, "at_the_top": {"neighbours": {"P": {"count": 3, "shortest_Å": 2.77, "mean_Å": 2.9}, "Ru": {"count": 12, "shortest_Å": 2.66, "mean_Å": 3.05}}, "charge_e": 1.69, "volume_Å³": 12.6, "moment_μB": 0.0, "atoms_near": "Ru -0.87 -0.58 -2.45; Ru -0.07 -0.11 2.70; Ru 1.05 2.37 -0.80; Ru -1.36 -2.34 -0.11; P 1.37 1.43 1.93; Ru -2.82 -0.13 -0.31; Ru 2.77 0.38 0.55; P -0.27 -2.26 1.86; P 1.02 -1.82 -2.13; Ru -1.64 1.80 -1.82; Ru -1.79 1.85 1.73; Ru 2.49 0.40 -2.05; Ru 2.90 -1.82 -0.76; Ru -2.65 -0.74 2.29; Ru 2.06 -2.36 1.75"}, "moving_most_across_the_top": "the guest", "at_the_end": {"neighbours": {"P": {"count": 2, "shortest_Å": 2.89, "mean_Å": 2.91}, "Ru": {"count": 11, "shortest_Å": 2.6, "mean_Å": 2.83}}, "charge_e": 1.6, "volume_Å³": 11.8, "moment_μB": 0.0}, "jump_Å": 2.36, "neighbours_left_behind": 9, "other_atoms_that_moved_over_1_Å": ["Ru 2.8", "P 2.4", "Ru 1.8"], "band": [[0.0, 0.0], [0.3, 0.83], [0.3, 0.91], [0.4, 0.79], [0.6, 1.01], [0.7, 0.8], [0.9, 1.12], [1.3, 1.24], [2.0, 1.15], [2.4, 0.64], [2.2, -0.01], [2.3, -0.2], [2.4, -0.2]], "band's_warnings": ["neb_end_point"], "other_bands'_tops_eV": ["1.84 (unfinished)", "1.95 (unfinished)", "3.01 (unfinished)"], "moved_with_spin": false, "rise_in_the_cell's_pressure_from_start_to_top_GPa": 0.66}}, {"cell": 3, "solution_energy_eV": {"r²SCAN": -1.79, "PBEsol": -2.1, "RPBE": -1.73}, "barrier_eV": {"r²SCAN": 2.45, "PBEsol": 2.42, "RPBE": 2.26}, "top_over_the_element_eV": {"r²SCAN": 0.66, "PBEsol": 0.32, "RPBE": 0.53}, "end_over_start_eV": {"r²SCAN": 1.83, "PBEsol": 1.82, "RPBE": 1.64}, "log10_of_the_hop's_rate_per_s": {"100 °C": {"r²SCAN": -20.2, "PBEsol": -19.8, "RPBE": -17.6, "spread": 2.6}, "400 °C": {"r²SCAN": -5.2, "PBEsol": -5.0, "RPBE": -3.8, "spread": 1.4}}, "in_r²SCAN": {"start's_distance_from_the_void_Å": 1.2, "at_the_start": {"neighbours": {"P": {"count": 4, "shortest_Å": 2.71, "mean_Å": 2.83}, "Ru": {"count": 13, "shortest_Å": 2.74, "mean_Å": 3.12}}, "charge_e": 1.74, "volume_Å³": 12.7, "moment_μB": 0.0, "atoms_near": "P -0.04 2.59 -0.78; Ru 2.10 -0.18 1.76; Ru -0.41 -2.47 -1.15; P -2.05 -0.16 1.89; Ru -2.18 1.73 -0.53; P 0.36 -0.73 -2.77; Ru 1.21 2.36 1.23; Ru -0.12 0.39 2.91; P 1.44 -2.53 0.34; Ru -1.93 -0.54 -2.31; Ru 2.19 -1.48 -1.55; Ru -1.90 -2.29 1.07; Ru 0.43 -2.15 2.41; Ru -0.13 1.57 -2.94; Ru 3.29 0.58 -0.50; Ru -3.44 -0.56 -0.26; Ru -1.49 2.63 1.90"}, "host_atoms_displaced_over_1_Å_at_the_start": {"P": 3, "Ru": 9}, "rise_in_the_cell's_pressure_on_insertion_GPa": 3.04, "estimated_change_at_a_relaxed_volume_eV": {"solution_energy": -0.14, "barrier": -0.06}, "at_the_top": {"neighbours": {"P": {"count": 3, "shortest_Å": 2.69, "mean_Å": 2.94}, "Ru": {"count": 12, "shortest_Å": 2.52, "mean_Å": 3.06}}, "charge_e": 1.68, "volume_Å³": 12.7, "moment_μB": 0.0, "atoms_near": "Ru -1.60 -1.60 1.12; Ru 1.38 1.12 -1.93; P -1.31 0.09 -2.34; Ru 2.56 0.63 0.68; Ru -0.99 2.16 -1.43; Ru 2.19 -1.50 -0.94; P 0.48 -2.30 1.73; Ru 0.86 -0.05 2.81; Ru -2.91 -0.32 -0.79; Ru 0.27 -1.39 -2.82; P -1.21 2.87 0.75; Ru 1.10 3.11 0.12; P -2.58 0.26 2.11; Ru -1.79 -2.57 -1.67"}, "moving_most_across_the_top": "Ru, 2.5 Å from the guest", "at_the_end": {"neighbours": {"P": {"count": 2, "shortest_Å": 2.55, "mean_Å": 2.57}, "Ru": {"count": 12, "shortest_Å": 2.71, "mean_Å": 3.07}}, "charge_e": 1.68, "volume_Å³": 13.1, "moment_μB": 0.0}, "jump_Å": 2.0, "neighbours_left_behind": 9, "other_atoms_that_moved_over_1_Å": ["Ru 3.1", "Ru 1.4", "P 1.1"], "band": [[0.0, 0.0], [0.2, 0.02], [0.7, 0.71], [1.1, 1.83], [1.7, 2.22], [1.4, 1.59], [2.0, 1.74], [2.0, 1.64], [1.9, 1.39], [1.9, 0.89], [2.0, 1.72]], "band_ended_unconverged_with_forces_eV_Å": {"at_its_top": 0.029, "largest": 0.15}, "other_bands'_tops_eV": ["2.58 (unfinished)"], "moved_with_spin": false, "rise_in_the_cell's_pressure_from_start_to_top_GPa": 0.57}}, {"cell": 3, "took_the_site_of_a_host_atom": "P", "solution_energy_eV": {"r²SCAN": -1.61, "PBEsol": -1.67, "RPBE": -1.55}, "barrier_eV": {"r²SCAN": 1.94, "PBEsol": 2.13, "RPBE": 1.84}, "top_over_the_element_eV": {"r²SCAN": 0.33, "PBEsol": 0.46, "RPBE": 0.29}, "end_over_start_eV": {"r²SCAN": 1.14, "PBEsol": 1.41, "RPBE": 1.14}, "log10_of_the_hop's_rate_per_s": {"100 °C": {"r²SCAN": -13.4, "PBEsol": -15.9, "RPBE": -11.9, "spread": 4.0}, "400 °C": {"r²SCAN": -1.4, "PBEsol": -2.8, "RPBE": -0.6, "spread": 2.2}}, "in_r²SCAN": {"start's_distance_from_the_void_Å": 2.6, "at_the_start": {"neighbours": {"P": {"count": 2, "shortest_Å": 3.01, "mean_Å": 3.05}, "Ru": {"count": 13, "shortest_Å": 2.67, "mean_Å": 2.97}}, "charge_e": 1.7, "volume_Å³": 12.6, "moment_μB": 0.0, "atoms_near": "Ru -0.37 -1.88 1.85; Ru -0.76 -2.45 -0.74; Ru 2.16 1.62 0.62; Ru -0.05 2.67 -0.83; Ru 0.04 -0.92 -2.70; Ru -2.19 1.77 0.64; Ru -1.48 0.25 2.57; P 2.99 -0.35 -0.11; Ru 1.89 -2.10 -1.06; Ru -2.49 -0.45 -1.70; Ru 2.00 1.01 -2.07; Ru 0.01 2.35 2.00; P -1.79 1.68 -1.89; Ru 0.94 -0.03 3.17; Ru 2.35 -1.88 1.61"}, "host_atoms_displaced_over_1_Å_at_the_start": {"P": 1, "Ru": 2}, "rise_in_the_cell's_pressure_on_insertion_GPa": 3.57, "estimated_change_at_a_relaxed_volume_eV": {"solution_energy": -0.19, "barrier": -0.13}, "at_the_top": {"neighbours": {"P": {"count": 1, "shortest_Å": 2.78, "mean_Å": 2.78}, "Ru": {"count": 12, "shortest_Å": 2.54, "mean_Å": 2.94}}, "charge_e": 1.57, "volume_Å³": 12.5, "moment_μB": 0.0, "atoms_near": "Ru -2.27 -0.51 -1.02; Ru -0.76 -2.38 0.81; Ru 0.18 2.62 0.29; Ru 1.71 -2.03 -0.37; Ru 1.14 -1.21 2.16; Ru 2.35 0.70 -1.27; P -1.55 2.02 -1.13; Ru 2.17 1.31 1.48; Ru -2.03 1.59 1.61; Ru -1.08 -0.42 2.85; Ru 0.40 1.89 -2.64; P 3.14 -0.63 0.81; Ru -0.22 -2.14 -2.66; Ru 0.12 1.88 3.01"}, "moving_most_across_the_top": "Ru, 3.4 Å from the guest", "at_the_end": {"neighbours": {"P": {"count": 3, "shortest_Å": 2.87, "mean_Å": 2.93}, "Ru": {"count": 12, "shortest_Å": 2.57, "mean_Å": 2.99}}, "charge_e": 1.68, "volume_Å³": 12.6, "moment_μB": 0.0}, "jump_Å": 2.53, "neighbours_left_behind": 8, "other_atoms_that_moved_over_1_Å": ["Ru 2.3", "Ru 1.6", "P 1.2", "Ru 1.0"], "band": [[0.0, 0.0], [0.4, 0.57], [0.7, 2.01], [0.8, 2.06], [0.9, 1.9], [1.0, 1.61], [1.1, 2.11], [1.2, 1.92], [1.5, 1.76], [2.2, 1.56], [2.5, 1.32]], "other_bands'_tops_eV": ["2.90", "2.54 (unfinished)", "2.97 (unfinished)"], "moved_with_spin": false, "rise_in_the_cell's_pressure_from_start_to_top_GPa": 1.11}}], "run_times": ["a search for paths on the learned potential PET-MAD-S 1.6 (101 atoms): 4,703 s on 16 vCPUs (AMD EPYC).", "r²SCAN relaxations and elastic bands in our DFT code, for a guest in a void, 16 runs (101 atoms): 27 to 165 s each on one H100.", "searches for saddles and their ends with a learned potential, and not DFT, 8 runs (101 atoms): 8 to 125 s each on one shared H100.", "searches for lower electronic states, and single points in r²SCAN, PBEsol and RPBE, in our DFT code, 7 runs (100 to 101 atoms): 36 to 97 s each on one H100.", "a search for paths on the learned potential PET-MAD-S 1.6, 4 runs (101 atoms): 1,633 to 2,286 s each on 4 vCPUs (AMD EPYC, Intel Xeon).", "r²SCAN relaxation of an element's crystal in our DFT code (2 atoms): 12 s on 8 vCPUs (AMD EPYC).", "PBEsol relaxation of an element's crystal in our DFT code (2 atoms): 8 s on 8 vCPUs (AMD EPYC).", "RPBE relaxation of an element's crystal in our DFT code (2 atoms): 9 s on 8 vCPUs (AMD EPYC).", "searches for lower electronic states, and single points in r²SCAN, PBEsol and RPBE, in our DFT code, 2 runs (100 atoms): 35 to 36 s each on one H200."]}